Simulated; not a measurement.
{"material": "amorphous SiO₂/largely crystalline HfO₂ with an oxide layer of 50% Sr and 50% Y", "family": "dipole layers between amorphous silica and largely crystalline hafnia", "design": {"dopant": "Sr", "codopant": "Y", "share": 50}, "added_cations_1e14_per_cm2": {"Sr": 3.63, "Y": 3.63}, "method": "Learned potentials made this structure. NEP89 quenched the two films, and PET-MAD relaxed them, and then, with every mass set to 25 u, melted the middle of the stack at 5000 K, held it at 3200 K for 4.5 ps, cooled it to 1400 K in 9 ps and then to 100 K, and relaxed it. r²SCAN at 500 eV (PAW, Γ point, dipole correction) then relaxed it for up to 12 steps, towards 0.12 eV/Å. Atoms tagged 0 stayed where the potentials put them, and those tagged 2 moved as one body. The undoped stacks' and crystalline oxides' values were calculated beforehand in the DFT code, with the same PAW files. A threshold shift is the vacuum step of a blank, which is the same stack with a layer of HfO₂, less this stack's.", "check_against_measurements": "This method missed its check: for six elements, differences between mean shifts were 0.32 V off, where 0.25 was allowed and predicting no change gives 0.44. That supports a large change's direction, and not its size. The other quantities are unchecked. Measured with Sr alone, in other stacks: the most negative of five caps of unknown dose (Kirsch et al., Applied Physics Letters, 2008), whose shifts were 0.25 to 0.6 V in size (Sivasubramani et al., VLSI Symposium 2007). Measured with Y alone, in other stacks: −0.14 V for 0.1 nm of its oxide, and −0.22 V for 0.7 nm (Zheng et al., IEEE Transactions on Electron Devices, 2022).", "limits": "There is no silicon channel, gate metal or fixed charge, and the layer was put at the interface by hand. The potentials have no explicit long-range electrostatics. PET-MAD's energies favour large dipoles more than r²SCAN's do, so it probably exaggerates differences between layers. The slab's free faces can set its gap. The melt's height is fixed by an assumed volume for each oxide, which the added thickness mostly repeats.", "note": "This is one small glass. Its step scatters from glass to glass by 0.6 to 1.2 V, depending on the layer, so only the mean of many is a prediction. A state's shares are as the DFT code divides it among the atoms, and another division would give other shares.", "zero_of_the_shifts": "The blank only adds HfO₂ to HfO₂, which should shift nothing, yet its vacuum step lies 0.26 ± 0.05 V from that of the stack with no layer, for an unknown cause. So the zero of these shifts is unsure by about that much, and those from the blank were mostly more negative than the measured ones.", "threshold_shift_of_all_cells_V": {"mean": -0.611, "standard_error": 0.078, "cells": 128, "mean_from_the_stack_with_no_layer": -0.346}, "r2SCAN": {"vacuum_step_hafnia_less_silica_eV": -0.11, "slab_gap_eV": 4.208, "highest_filled_state_shares": {"O": 0.95, "Si": 0.0, "Hf": 0.04, "Sr": 0.0, "Y": 0.0}, "lowest_empty_state_shares": {"O": 0.68, "Si": 0.17, "Hf": 0.03, "Sr": 0.08, "Y": 0.05}, "threshold_shift_V": -1.285, "largest_force_left_eV_per_angstrom": 0.085, "dopants": {"Sr": {"effective_coordination_number": 4.24, "oxygen_bond_angstrom": 2.53, "share_of_its_oxygens_on_Si": 0.71, "share_of_its_oxygens_on_Hf": 0.36}, "Y": {"effective_coordination_number": 5.47, "oxygen_bond_angstrom": 2.261, "share_of_its_oxygens_on_Si": 0.33, "share_of_its_oxygens_on_Hf": 0.67}}, "Si_O_Si_bridges": 42, "oxygens_on_one_Si": 12, "O_O_bonds": 0}, "structure_from_the_learned_potentials": {"cell_angstrom": [10.5, 10.5, 29.0], "elements": "O O Si O Si O O O O O Si Si O O O O O O O Si O O Si O O O O O Si O O O O Si O Si O Si O O Si O O O Si O O O Si O Si Si Si Si Si O O O O O O O O O Si Si Si Si O Si O Si O O O Hf O O O O O O O Hf Hf O O O O O Hf Hf O O O O O O Hf Hf O O Hf O Hf O O Hf Hf O Hf Hf O O Hf O Hf O O Hf O O O O O O Hf O Hf O O Hf O O O Hf O Hf Hf O O Hf Hf O Sr O O O Sr Y O O Y O O O O O Sr Y Sr Y", "tags": "111011001000011111000100110010101011101010011011010000000011000001111111212212121112222111212211112111111221122112221222212122221122111211222112111111111111111111", "positions_angstrom": [[4.063, 8.23, 11.401], [10.067, 4.072, 8.883], [1.241, 0.632, 9.128], [2.556, 7.418, 8.581], [1.869, 0.993, 11.956], [7.713, 8.354, 19.703], [2.048, 0.667, 7.754], [3.734, 3.728, 5.82], [1.336, 9.61, 9.678], [0.396, 8.59, 7.536], [4.088, 7.032, 8.231], [5.14, 9.681, 6.702], [4.251, 5.845, 7.143], [3.146, 1.8, 12.68], [6.839, 3.994, 14.34], [5.557, 1.711, 14.018], [0.287, 7.248, 9.849], [1.491, 6.273, 12.113], [7.866, 5.01, 7.432], [4.957, 4.532, 6.505], [5.914, 10.472, 7.903], [8.046, 0.062, 9.423], [1.022, 4.642, 8.394], [4.654, 8.32, 7.441], [8.97, 2.437, 10.542], [6.34, 8.746, 10.006], [7.579, 8.41, 7.732], [7.849, 2.363, 8.171], [8.596, 6.771, 15.8], [9.134, 9.117, 5.66], [9.524, 5.6, 15.18], [1.551, 3.405, 7.482], [7.509, 4.368, 9.782], [1.189, 8.236, 8.885], [9.857, 0.197, 14.599], [0.685, 5.997, 10.814], [2.711, 4.813, 14.413], [7.139, 3.821, 8.251], [3.047, 7.941, 13.869], [9.204, 5.132, 5.288], [3.43, 8.984, 12.692], [6.347, 9.361, 5.626], [3.873, 10.435, 6.029], [1.708, 5.075, 9.796], [9.814, 1.536, 13.709], [7.524, 7.031, 5.545], [6.061, 6.636, 11.866], [0.378, 1.324, 12.448], [2.306, 0.413, 6.17], [1.91, 1.435, 10.375], [7.704, 5.474, 5.883], [7.001, 9.549, 8.726], [0.225, 5.644, 5.676], [2.143, 3.384, 5.94], [7.676, 8.526, 6.107], [5.615, 3.677, 7.722], [6.231, 4.824, 5.476], [2.024, 1.841, 5.437], [4.853, 6.618, 9.582], [10.259, 1.114, 8.72], [0.423, 7.21, 5.22], [0.58, 5.734, 7.27], [1.295, 9.807, 5.505], [1.266, 4.502, 5.112], [0.193, 8.676, 5.945], [5.466, 7.61, 10.768], [9.077, 4.02, 10.144], [8.773, 1.486, 9.214], [9.747, 5.13, 11.162], [7.022, 2.377, 14.347], [3.071, 0.878, 15.056], [4.111, 1.003, 13.824], [9.285, 6.97, 22.054], [2.283, 5.58, 18.188], [7.535, 9.722, 23.827], [5.788, 8.434, 23.448], [4.049, 0.294, 20.089], [2.289, 4.45, 21.864], [4.091, 8.322, 20.01], [4.039, 2.04, 23.886], [8.919, 7.762, 17.116], [9.196, 2.857, 18.221], [3.98, 5.617, 20.215], [9.291, 3.191, 23.452], [0.537, 0.606, 22.353], [5.793, 4.442, 21.867], [0.541, 2.04, 23.881], [6.007, 0.288, 18.099], [0.539, 0.32, 20.207], [0.524, 3.084, 20.016], [9.286, 8.434, 23.446], [9.297, 9.585, 19.784], [4.032, 9.724, 23.822], [7.536, 7.282, 23.874], [5.697, 5.501, 18.349], [2.145, 2.936, 18.1], [4.065, 3.1, 19.849], [7.513, 0.369, 20.236], [7.537, 5.851, 22.348], [7.533, 1.65, 18.608], [0.424, 1.951, 16.517], [7.378, 5.869, 16.498], [5.793, 9.477, 19.67], [5.796, 8.006, 18.161], [2.36, 9.514, 19.673], [4.034, 7.284, 23.874], [4.037, 4.479, 23.819], [2.29, 4.221, 19.726], [0.558, 1.689, 18.49], [0.532, 9.725, 23.818], [4.035, 5.853, 22.348], [7.429, 6.754, 18.422], [7.584, 5.613, 20.144], [7.541, 2.038, 23.888], [4.037, 0.606, 22.36], [0.539, 4.481, 23.815], [4.037, 6.883, 18.541], [5.791, 9.692, 21.869], [2.288, 6.972, 22.05], [5.791, 3.188, 23.454], [2.29, 1.72, 22.065], [9.176, 0.26, 18.144], [5.787, 6.966, 22.057], [4.166, 6.402, 16.381], [2.284, 9.696, 21.864], [9.289, 4.445, 21.864], [2.29, 3.192, 23.45], [5.79, 1.717, 22.072], [2.6, 6.567, 15.245], [4.534, 10.032, 13.264], [9.288, 1.72, 22.068], [7.538, 0.603, 22.361], [0.571, 5.636, 20.183], [2.454, 8.14, 18.142], [8.045, 7.712, 14.625], [2.286, 8.436, 23.443], [0.324, 8.345, 19.44], [5.792, 4.125, 19.815], [0.536, 5.855, 22.342], [7.542, 4.478, 23.822], [9.281, 9.695, 21.867], [9.339, 4.255, 19.789], [0.641, 6.792, 18.204], [0.537, 7.285, 23.87], [1.257, 9.882, 15.917], [6.08, 2.983, 18.069], [8.187, 1.813, 13.322], [2.123, 0.3, 18.11], [7.938, 9.879, 15.838], [9.267, 3.61, 16.112], [10.329, 2.96, 14.31], [9.479, 5.496, 18.168], [4.097, 1.714, 18.128], [7.556, 3.045, 20.12], [7.584, 2.013, 15.856], [4.105, 3.014, 16.3], [1.02, 7.222, 16.207], [2.158, 9.913, 12.274], [8.024, 5.843, 13.034], [2.132, 2.922, 15.544], [3.619, 5.36, 12.127], [5.527, 4.554, 16.298]]}, "structure_after_r2SCAN": {"cell_angstrom": [10.5, 10.5, 29.0], "elements": "O O Si O Si O O O O O Si Si O O O O O O O Si O O Si O O O O O Si O O O O Si O Si O Si O O Si O O O Si O O O Si O Si Si Si Si Si O O O O O O O O O Si Si Si Si O Si O Si O O O Hf O O O O O O O Hf Hf O O O O O Hf Hf O O O O O O Hf Hf O O Hf O Hf O O Hf Hf O Hf Hf O O Hf O Hf O O Hf O O O O O O Hf O Hf O O Hf O O O Hf O Hf Hf O O Hf Hf O Sr O O O Sr Y O O Y O O O O O Sr Y Sr Y", "tags": "111011001000011111000100110010101011101010011011010000000011000001111111212212121112222111212211112111111221122112221222212122221122111211222112111111111111111111", "positions_angstrom": [[4.177, 8.667, 11.386], [10.065, 4.08, 8.884], [1.261, 0.653, 9.137], [2.556, 7.418, 8.581], [2.068, 1.452, 11.872], [8.302, 9.269, 19.616], [2.048, 0.667, 7.754], [3.734, 3.728, 5.82], [1.346, 9.626, 9.683], [0.396, 8.59, 7.536], [4.088, 7.032, 8.231], [5.14, 9.681, 6.702], [4.251, 5.845, 7.143], [3.404, 2.335, 12.41], [7.172, 4.664, 14.288], [5.818, 2.403, 13.834], [0.302, 7.245, 9.851], [1.607, 6.292, 12.065], [7.866, 5.01, 7.432], [4.957, 4.532, 6.505], [5.914, 10.472, 7.903], [8.065, 0.067, 9.39], [1.022, 4.642, 8.394], [4.654, 8.32, 7.441], [8.97, 2.446, 10.534], [6.418, 8.754, 10.014], [7.579, 8.41, 7.732], [7.849, 2.363, 8.171], [8.965, 7.492, 15.652], [9.134, 9.117, 5.66], [9.982, 6.378, 15.063], [1.551, 3.405, 7.482], [7.517, 4.377, 9.774], [1.189, 8.236, 8.885], [10.132, 0.868, 14.626], [0.753, 5.991, 10.807], [3.078, 5.512, 14.592], [7.139, 3.821, 8.251], [3.331, 8.57, 13.92], [9.204, 5.132, 5.288], [3.676, 9.52, 12.673], [6.347, 9.361, 5.626], [3.873, 10.435, 6.029], [1.732, 5.063, 9.771], [10.072, 2.157, 13.666], [7.524, 7.031, 5.545], [5.953, 6.794, 11.944], [0.621, 1.887, 12.399], [2.306, 0.413, 6.17], [1.988, 1.582, 10.246], [7.704, 5.474, 5.883], [7.001, 9.549, 8.726], [0.225, 5.644, 5.676], [2.143, 3.384, 5.94], [7.676, 8.526, 6.107], [5.615, 3.677, 7.722], [6.231, 4.824, 5.476], [2.024, 1.841, 5.437], [4.796, 6.733, 9.644], [10.274, 1.125, 8.731], [0.423, 7.21, 5.22], [0.58, 5.734, 7.27], [1.295, 9.807, 5.505], [1.266, 4.502, 5.112], [0.193, 8.676, 5.945], [5.418, 7.759, 10.805], [9.089, 4.037, 10.162], [8.785, 1.496, 9.213], [9.788, 5.157, 11.153], [7.295, 3.04, 14.295], [3.374, 1.614, 14.871], [4.392, 1.632, 13.627], [9.857, 7.908, 22.057], [2.871, 6.446, 18.142], [8.107, 10.661, 23.831], [6.36, 9.372, 23.451], [4.605, 1.215, 20.102], [2.861, 5.388, 21.868], [4.68, 9.25, 19.999], [4.611, 2.978, 23.89], [9.188, 8.632, 16.853], [9.698, 3.872, 18.145], [4.536, 6.548, 20.211], [9.863, 4.129, 23.455], [1.109, 1.544, 22.357], [6.365, 5.38, 21.871], [1.113, 2.978, 23.884], [6.573, 1.185, 18.128], [1.108, 1.275, 20.213], [1.044, 4.034, 19.977], [9.858, 9.373, 23.45], [9.852, 10.531, 19.811], [4.604, 10.662, 23.825], [8.108, 8.22, 23.878], [6.244, 6.407, 18.342], [2.69, 3.816, 18.076], [4.612, 4.029, 19.867], [8.08, 1.288, 20.244], [8.109, 6.789, 22.351], [8.093, 2.568, 18.608], [0.876, 2.778, 16.494], [7.943, 6.477, 16.506], [6.383, 10.366, 19.668], [6.348, 8.925, 18.111], [2.924, 10.445, 19.682], [4.606, 8.222, 23.877], [4.609, 5.418, 23.823], [2.853, 5.124, 19.728], [1.073, 2.606, 18.486], [1.104, 10.664, 23.822], [4.607, 6.791, 22.351], [7.989, 7.632, 18.365], [8.095, 6.532, 20.155], [8.113, 2.976, 23.892], [4.61, 1.544, 22.363], [1.111, 5.419, 23.819], [4.625, 7.799, 18.536], [6.363, 10.631, 21.873], [2.86, 7.911, 22.053], [6.363, 4.126, 23.458], [2.862, 2.658, 22.069], [9.758, 1.229, 18.19], [6.359, 7.905, 22.061], [4.709, 7.244, 16.368], [2.856, 10.634, 21.867], [9.861, 5.383, 21.868], [2.862, 4.13, 23.453], [6.362, 2.655, 22.076], [3.028, 7.292, 15.396], [4.795, 10.633, 13.115], [9.86, 2.659, 22.071], [8.11, 1.541, 22.364], [1.206, 6.564, 20.189], [3.004, 9.02, 18.192], [8.228, 8.291, 14.463], [2.858, 9.374, 23.447], [0.88, 9.31, 19.446], [6.356, 5.056, 19.829], [1.108, 6.793, 22.346], [8.114, 5.417, 23.826], [9.853, 10.634, 21.871], [9.857, 5.205, 19.782], [1.256, 7.69, 18.319], [1.109, 8.223, 23.873], [1.539, 10.689, 15.97], [6.613, 3.886, 18.103], [8.434, 2.398, 13.279], [2.654, 1.198, 18.098], [8.107, 10.55, 15.72], [9.641, 4.364, 15.939], [10.564, 3.602, 14.183], [9.967, 6.63, 18.32], [4.665, 2.575, 18.21], [8.132, 3.959, 20.126], [7.886, 2.708, 15.796], [4.699, 3.676, 16.279], [1.461, 8.062, 16.308], [2.366, 10.413, 12.299], [8.195, 6.456, 12.9], [2.682, 3.631, 15.677], [3.737, 5.376, 12.252], [6.007, 5.342, 16.317]]}, "run_times": ["melt and quench of 2 cells with the learned potential PET-MAD, 64 runs (162 atoms): 1,998 to 7,492 s each on 4 vCPUs (AMD EPYC, Intel Xeon).", "r²SCAN relaxation, 128 runs (162 atoms): 122 to 1,138 s each on 16 vCPUs (AMD EPYC, Intel Xeon).", "HSE06 single point, 4 runs (162 atoms): 464 to 1,174 s each on 16 vCPUs (AMD EPYC, Intel Xeon)."]}